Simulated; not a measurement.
{"formula": "K2Zn(CN)4", "space_group": "Fd-3m", "property": "relaxed structure and ground state", "method": {"name": "r²SCAN+D4", "program": "dft", "in_general": "The crystal is relaxed with density functional theory in a plane-wave PAW code, using r²SCAN+D4, with spin. That is r²SCAN, a meta-GGA functional, with the D4 correction for dispersion forces. DFT starts from a learned potential's guess (PET-MAD or PET-OMat) where that lies near the starting structure, and from the starting structure too where the guess goes far. A few collinear magnetic orders are tried wherever a moment survives, and the relaxation keeps the starting symmetry unless such an order lowers it. All this is at 0 K, for perfectly ordered crystals, without zero-point energy, spin–orbit coupling or a Hubbard U. D4 adds an attraction between pairs of atoms, whose strength goes by their elements, their numbers of neighbours and their estimated charges, and a term for triples. For many elements the pairs' strength can change abruptly with the number of neighbours, which put steps of up to 40 meV per atom in the energies of their measured crystals as we scaled the cells. Such steps turned up with Be, Na, Mg, K, Ca, Cr, Mn, Fe, Co, Ni, Rb, Sr, Tc, Ru, Pd, In, Sn, Cs, Ba, Eu, Re, Os, Tl and Pb, though seldom with some of them. Smaller ones, of up to about 7 meV per atom, also turned up with some of the other elements, most often Mo and W."}, "notes": ["The dispersion term of r²SCAN+D4 can change abruptly with an atom's number of neighbours. As we scaled measured crystals' cells, this put steps of up to 12 meV per atom in the energies of some with K. We didn't check this crystal or its elements' references for such a step. One could make its cell and energy wrong."], "values": {"volume_Å3_per_atom": 21.99, "density_g_per_cm3": 1.7, "formation_energy_eV_per_atom": -0.2, "band_gap_eV": 6.55, "least_direct_gap_eV": 6.62, "magnetic_order": "none"}, "structure": {"origin_choice": 2, "cell": {"a": 12.462}, "sites": [["K", "16c", 0, 0, 0], ["Zn", "8b", 0.375, 0.375, 0.375], ["C", "32e", 0.2827, 0.2827, 0.2827], ["N", "32e", 0.2289, 0.2289, 0.2289]], "relaxed_in": "r²SCAN+D4", "starting_structure": "a calculated one from the Materials Project", "before_relaxation": {"space_group": "Fd-3m", "origin_choice": 2, "cell": {"a": 12.698}, "sites": [["K", "16c", 0, 0, 0], ["Zn", "8b", 0.375, 0.375, 0.375], ["C", "32e", 0.2835, 0.2835, 0.2835], ["N", "32e", 0.2301, 0.2301, 0.2301]]}}, "notes_on_the_results": {"notes": ["Relaxed K₂Zn(CN)₄: space group Fd-3m, 22 atoms in the primitive cell, 21.99 Å³ per atom, 1.70 g/cm³", "Neighbours: K has 6 N at 2.88 Å [KN₆ octahedron, angles 79 to 101°]. Zn has 4 C at 1.99 Å [ZnC₄ tetrahedron]. C has 1 N at 1.16 Å and 1 Zn at 1.99 Å (N–C–Zn 180°). N has 1 C at 1.16 Å and 3 K at 2.88 Å.", "Formation energy: −0.200 eV per atom, from bcc K (space group Im-3m), hcp Zn (space group P6_3/mmc), graphite (space group P6_3/mmc) and N₂ molecules.", "Magnetism: no moments survive from a start with parallel spins.", "Band gap (r²SCAN+D4): 6.55 eV, indirect, from X to Γ. The least direct gap is 6.62 eV, at X."]}, "run_times": {"this_calculation": ["The learned potential PET-MAD, first guess at the structure, which DFT may not use (22 atoms): 9 s on 4 vCPUs (AMD EPYC).", "r²SCAN+D4 single point, 2 runs (22 atoms): 6 s (5×5×5 k-mesh) and 17 s (3×3×3 k-mesh, spin-polarised) on 4 vCPUs.", "r²SCAN+D4 relaxation (22 atoms, 3×3×3 k-mesh, 5 steps): 20 s on 4 vCPUs (Intel Xeon).", "r²SCAN+D4 single point with band energies (22 atoms, 3×3×3 k-mesh, bands at 22 k-points): 4 s on 16 vCPUs (AMD EPYC).", "r²SCAN+D4 single point with band energies, 2 runs (22 atoms, 3×3×3 k-mesh): 18 s (bands at 11 k-points) and 25 s (bands at 18 k-points) on 4 vCPUs (Intel Xeon).", "Together these used 7.4 vCPU-minutes."]}}